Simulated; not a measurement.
{"formula": "Cu4Au3Al4", "space_group": "I4/mmm", "property": "plasma frequency and Fermi velocity", "method": {"name": "r²SCAN", "program": "The DFT code and BoltzTraP2 26.3.1", "known_error": "In our tests on 28 metals, its plasma frequencies missed the measured ones by 13% in the median and were mostly too high, most of all in the magnets Fe and FeSn, at 1.7 and 2.6 times the measured."}, "notes": ["BoltzTraP2 interpolated the bands from 872 irreducible k-points. The sums over the Fermi surface are at 300 K, without spin–orbit coupling. The plasma frequency is Drude's, unscreened. All electrons are taken to have one mean free path λ, which isn't calculated. Correlations that make electrons heavier are left out."], "structure": {"cell": {"a": 3.211, "c": 30.159}, "sites": [["Cu", "4e", 0, 0, 0.0904], ["Cu", "4e", 0, 0, 0.27], ["Au", "2a", 0, 0, 0], ["Au", "4e", 0, 0, 0.3601], ["Al", "4e", 0, 0, 0.1866], ["Al", "4e", 0, 0, 0.449]], "relaxed_in": "r²SCAN", "starting_structure": "a calculated one from the Alexandria database"}, "values": {"plasma_frequency_eV": 6.62, "rms_fermi_velocity_1e5_m_per_s": 10.5, "resistivity_times_mean_free_path_1e-16_ohm_m2": 12.8, "lowest_plasma_frequency_eV": 4.25, "highest_plasma_frequency_eV": 7.53, "resistivity_times_mean_free_path_along_best_axis_1e-16_ohm_m2": 10.2, "resistivity_times_mean_free_path_along_worst_axis_1e-16_ohm_m2": 26.4}, "ground_state": {"method": "r²SCAN", "program": "dft", "energy_above_hull_meV_per_atom": 44, "magnetic_order": "none"}, "notes_on_the_results": {"notes": ["The plasma frequency is 7.53 eV in the ab plane and 4.25 along c, with a root mean square of 6.62. On their own k-mesh, these sums have 0.21 states per eV and atom at the Fermi level.", "The resistivity times λ is 10.2 × 10⁻¹⁶ Ω m² in the ab plane and 26.4 along c, with a harmonic mean of 12.8."]}, "run_times": {"this_property": ["r²SCAN single point with band energies (11 atoms, 288 k-points, bands at 63 k-points): 18 s on 4 vCPUs (AMD EPYC).", "r²SCAN single point with band energies, 6 runs (11 atoms, 288 k-points): from 10 s (bands at 132 k-points) to 28 s (bands at 872 k-points) on 16 vCPUs (AMD EPYC), summing to 1.9 min.", "BoltzTraP2, band interpolation and Boltzmann transport, 4 runs (11 atoms, 7 bands): from 15 s (63 irreducible k-points) to 21 s (354 irreducible k-points) on 4 vCPUs (AMD EPYC), summing to 76 s.", "Together these used 37 vCPU-minutes."]}}